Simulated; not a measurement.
{"step": "SiF2CH3* → SiFCH3* + F*", "face": "PtSi(011)", "about": "Part of a network of reactions for the thermal atomic layer deposition of PtSi on itself. The slab was cut from the crystal at rev-vdW-DF2's lattice (a = 5.657, b = 3.626, c = 5.967 Å), and is 8.2 Å thick, with its lowest 50% of atoms held and Si outermost. In rev-vdW-DF2 it had the lowest surface energy of 37 endings of 9 low-index faces that aren't polar, each in its smallest cell, at chemical potentials midway between those of the film's equilibria with its two neighbouring solids. In rev-vdW-DF2's tests of this slab with Cl, CO and an adatom, a finer k-mesh than the energies' moved an energy of adsorption by up to 0.02 eV (1.4%), and more held layers by 0.11 eV (9.7%), where the percentages are of those energies' mean size.", "method": "Plane-wave PAW DFT in our DFT code. rev-vdW-DF2 made the structures and vibrations, from starts that learned potentials proposed, and r²SCAN+rVV10, optB88-vdW and RPBE are single points on those structures. optB88-vdW is close kin to rev-vdW-DF2, so their agreement shows little, and RPBE has no dispersion, so it binds large fragments too weakly. A star marks what is adsorbed. Each fragment is alone in its cell on a clean face, where a film that grows is crowded and rough. Energies are electronic, with no zero-point energy unless they say so. The slab is Pt48Si48, with its lowest 48 atoms held, in a cell of 1.58 nm² by 25 Å, with a dipole correction. Its k-mesh is 2×2 shifted for structures and 2×2 shifted for energies, which are extrapolated from a Gaussian smearing of 0.2 eV. Each energy had a search for lower electronic states. rev-vdW-DF2's also tested for a magnet, and the other methods have spin only where it found one. Wavenumbers are with the slab held still, so by the reduced mass the stretch of a bond to one of its atoms is too low, by up to about half where that atom is much the lighter. Reactants and products are each at their lowest found, and apart, from runs that aren't among those timed here. Atoms count as bonded within 1.22 times the sum of their covalent radii plus 0.1 Å, and hollows of different stacking aren't told apart.", "search": "The learned potential PET-MAD began 18 scans and 40 guesses with the bonds half made, and refined the lowest, which it also tried at 24 other places. Another learned potential climbed from 32 copies of the lowest tops. DFT tried 4 of the lowest paths, and a lower one may exist. Moves between sites and conformers are taken to be faster than the step. One calculator jumped between all these structures, which is the likely cause of any warning on its trajectory's energy.", "known_errors": ["Against 15 barriers of small molecules on Ru, Rh, Ir and NiAl, derived from measurements (three are those of functionals that match molecular beams, one of them RPBE), the mean absolute error was 0.41 eV (46% of the mean size) in rev-vdW-DF2, 0.50 (55%) in r²SCAN+rVV10, 0.35 (39%) in optB88-vdW and 0.16 (18%) in RPBE. On average rev-vdW-DF2 put the 7 from the gas 0.56 eV (77%) too low, the 5 splittings on the surface 0.29 eV (31%) too low and the 3 recombinations 0.28 eV (22%) too high. In rev-vdW-DF2, 29 differences between them of over 0.2 eV (0.87 on average) were 58% off, and 86% had the right sign. So rev-vdW-DF2 missed our pass mark (0.2 eV and 25%, with differences under 50% off and 85% right in sign). RPBE met it. Trends between faces are barely tested. No measured case had a halogen, a precursor or a large ligand, or was on Mo or a silicide.", "A random 162 steps were searched again on PET-MAD alone, about three times as hard and from another seed. In rev-vdW-DF2 its top was over 0.1 eV lower (about 14% of a typical barrier) in 24, and that much higher in 11. Only 10 of the lower ones were converged saddles that lead to the products, and those were at most 0.5 eV lower.", "As a test of the program alone, VASP made r²SCAN+rVV10 single points on the same structures for 1099 steps of smaller fragments without spin. Its barriers differed from our DFT code's by a mean 0.004 eV (0.6% of their mean size), and by at most 0.03."], "outcome": "The top is a saddle that was converged on DFT's forces, with a negative curvature along its mode. DFT relaxations from its two sides gave the structures before and after it. Those could stop at 0.05 eV/Å, so either may be a shelf and no true minimum.", "top_above_the_reactants_eV": {"rev-vdW-DF2": 0.59, "r²SCAN+rVV10": 0.66, "optB88-vdW": 0.63, "RPBE": 0.9, "range": "0.31 eV, 45% of their mean size (0.07 eV without RPBE)"}, "reaction_energy_eV": {"rev-vdW-DF2": -0.03, "r²SCAN+rVV10": -0.14, "optB88-vdW": 0.04, "RPBE": -0.11, "range": "0.18 eV, of values near zero (0.18 eV without RPBE)", "signs": "differ"}, "rates": {"about": "By transition-state theory, at kT/h over the highest in free energy of the top and the two sides, with no tunnelling, diffusion or count of equivalent paths. Where two fragments meet, a constant is per site, and is to be multiplied by both coverages. The adsorbate's atoms vibrate harmonically on a rigid slab, with imaginary modes and those under 50 cm⁻¹ raised to that, which understates the entropy of what is loosely bound.", "°C": [200, 300, 400], "forward": {"rev-vdW-DF2_zero_point_change_to_the_top_eV": -0.03, "rev-vdW-DF2_prefactor_over_the_top_at_300_°C_per_s": "1.5e+12", "log10_rate_constant_per_s": {"rev-vdW-DF2": [6.3, 7.3, 8.1], "r²SCAN+rVV10": [5.5, 6.7, 7.5], "optB88-vdW": [5.8, 7.0, 7.8], "RPBE": [3.0, 4.6, 5.8], "range": [3.3, 2.7, 2.3], "range_without_RPBE": [0.8, 0.6, 0.6]}}, "backward": {"rev-vdW-DF2_zero_point_change_to_the_top_eV": -0.01, "rev-vdW-DF2_prefactor_over_the_top_at_300_°C_per_s": "2.4e+12", "log10_rate_constant_per_s": {"rev-vdW-DF2": [5.9, 7.1, 7.9], "r²SCAN+rVV10": [4.0, 5.4, 6.5], "optB88-vdW": [6.2, 7.2, 8.0], "RPBE": [1.7, 3.6, 4.9], "range": [4.5, 3.6, 3.1], "range_without_RPBE": [2.2, 1.8, 1.5]}}}, "in_rev-vdW-DF2": {"apart": {"SiF2CH3*": "Si to 1 Si", "SiFCH3*": "Si to 2 Si", "F*": "F to 1 Si"}, "along_the_path": {"before": {"eV_against_the_top_on_the_structures_mesh": -0.04, "parting_Si5–F7_Å": 1.89, "bonded": "Si to 1 Pt; F to 1 Si"}, "top": {"eV_against_the_top_on_the_structures_mesh": 0.0, "parting_Si5–F7_Å": 2.27, "bonded": "Si to 1 Pt; F to 1 Si"}, "after": {"eV_against_the_top_on_the_structures_mesh": -0.44, "parting_Si5–F7_Å": 3.27, "bonded": "Si to 2 Pt; F to 1 Si"}}, "at_the_top": {"bonds_to_the_slab_Å": {"Si5–Pt(s)": [2.33], "F7–Si(s)": [1.7]}, "own_bonds_Å": {"C1–H2": 1.1, "C1–H3": 1.1, "C1–H4": 1.1, "C1–Si5": 1.86, "Si5–F6": 1.61, "Si5–F7": 2.27}, "bader_charge_e": -0.15, "bader_charges_e": {"C1": -0.75, "H2": 0.05, "H3": 0.04, "H4": 0.04, "Si5": 2.2, "F6": -0.85, "F7": -0.88}, "work_function_eV": {"clean": 5.07, "with_it": 4.87}, "d_band_centre_of_the_bonded_atoms_when_clean_eV": -3.52, "largest_move_of_a_slab_atom_Å": 0.3, "wavenumbers_cm-1": "73i 54 91 109 136 162 180 202 232 324 508 698 730 776 848 1227 1382 1389 2936 3020 3037", "structure_Å": "C1 0.00 0.00 2.45; H2 0.71 -0.74 2.85; H3 -0.53 0.47 3.30; H4 0.55 0.77 1.89; Si5 -1.27 -0.82 1.37; F6 -2.26 -1.60 2.38; F7 -0.17 -2.81 1.36; Pt(s) -2.16 -0.14 -0.67; Si(s) 0.32 -3.31 -0.19"}}, "run_times": ["a search for a fragment's poses with the learned potential PET-MAD (103 atoms): 589 s on 16 vCPUs (Intel Xeon).", "a search for a step's saddles with the learned potential PET-MAD (103 atoms): 1,380 s on 16 vCPUs (AMD EPYC).", "rev-vdW-DF2 search for a saddle and its ends in our DFT code, with the learned potential PET-MAD choosing the steps, 2 runs (103 atoms): 777 to 880 s each on 16 vCPUs (AMD EPYC).", "rev-vdW-DF2 relaxation of a slab in our DFT code (96 atoms): 43 s on 16 vCPUs (AMD EPYC).", "rev-vdW-DF2 single point on a slab in our DFT code, with a search for lower electronic states, 3 runs (96 to 103 atoms): 25 to 385 s each on 16 vCPUs (AMD EPYC).", "r²SCAN+rVV10 single point on a slab in our DFT code, with a search for lower electronic states, 2 runs (96 to 103 atoms): 137 to 257 s each on 16 vCPUs (AMD EPYC, Intel Xeon).", "optB88-vdW single point on a slab in our DFT code, with a search for lower electronic states, 2 runs (96 to 103 atoms): 42 to 56 s each on 16 vCPUs (AMD EPYC).", "RPBE single point on a slab in our DFT code, with a search for lower electronic states, 2 runs (96 to 103 atoms): 25 to 49 s each on 16 vCPUs (AMD EPYC, Intel Xeon).", "searches for saddles and their ends with a learned potential, and not DFT (103 atoms): 22 s on one shared H100.", "rev-vdW-DF2 force constants of an adsorbate by finite differences in our DFT code, 2 runs (103 atoms): 354 to 503 s each on 16 vCPUs (AMD EPYC)."]}